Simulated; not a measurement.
{"series": "Knocking the modifier's own atom off bare W(110), along the normal (9 in the cell, or 10.6 per nm²)", "what_changes": "the modifier, and with it the site", "about": "These values are gathered from the members' own records, and the series may have further members that aren't given here. A pair of members is compared in the methods that have both. The methods disagree on it if two put it in opposite orders, each by more than any stated margin, and it's otherwise too close to tell if one is within that margin. Signs are counted likewise. A percentage is null where the mean size is within the margin. Agreement between methods doesn't show that they're right.", "quantities": [{"quantity": "the least kick that takes it off, in eV", "methods_and_checks": ["Molecular dynamics in r²SCAN in VASP, on few k-points, with each threshold found to within 3%. Where surfaces are compared, each has one site, chosen for its few bonds to the host, and beside a foreign atom if any is. It needn't be the easiest site. A group's atoms all get the same velocity, and the threshold for a recoil of just one of them could be quite different. A sample was searched again in other functionals. Three thresholds in r²SCAN were checked against electron-beam damage. A threshold's largest part is the energy to free an atom, which was checked by 24 elements' cohesive energies, without zero-point or spin–orbit terms. In r²SCAN those are a mean of 0.36 eV (6%) off, and the differences between elements 0.51 eV (25%), of which 94% have the right sign. The three thresholds meet the marks that were set beforehand, but those differences miss theirs, of 20%, so a comparison between elemental solids is rough."], "members": [{"member": "added Cl: Cl from atom 60, with 1 bond to W", "note": "Its own record lists doubts.", "r²SCAN": 3.59}, {"member": "added F: F from atom 60, with 2 bonds to W", "r²SCAN": 5.36}, {"member": "added H: H from atom 37, with 3 bonds to W", "r²SCAN": 3.36}, {"member": "added O: O from atom 60, with 3 bonds to W", "r²SCAN": 7.29}]}, {"quantity": "the frozen removal energy, in eV", "methods_and_checks": ["In VASP, on few k-points. The energy to take the kicked atoms far away with every atom frozen, theirs and the slab's, as single points on the r²SCAN structure. The slab and the free atoms are each neutral, and each the lowest that a few starting spins led to. The other methods start from r²SCAN's electronic states, and only rVV10 has long-range dispersion. Nothing relaxes, so it's more than a desorption energy. It can't be measured."], "members": [{"member": "added Cl: Cl from atom 60, with 1 bond to W", "note": "Its own record lists doubts.", "r²SCAN": 3.61, "r²SCAN+rVV10": 3.84, "PBEsol": 3.91, "RPBE": 3.09}, {"member": "added F: F from atom 60, with 2 bonds to W", "r²SCAN": 5.3, "r²SCAN+rVV10": 5.4, "PBEsol": 5.58, "RPBE": 4.79}, {"member": "added H: H from atom 37, with 3 bonds to W", "r²SCAN": 3.24, "r²SCAN+rVV10": 3.28, "PBEsol": 3.33, "RPBE": 2.98}, {"member": "added O: O from atom 60, with 3 bonds to W", "r²SCAN": 7.08, "r²SCAN+rVV10": 7.2, "PBEsol": 7.66, "RPBE": 6.56}], "agreement": {"margin": 0.1, "all methods": {"on_each_member's_sign": {"agree": 4, "disagree": 0}, "on_each_pair's_order": {"agree": 6, "disagree": 0}}, "r²SCAN+rVV10 against r²SCAN": {"on_each_member's_sign": {"agree": 4, "disagree": 0}, "on_each_pair's_order": {"agree": 6, "disagree": 0}, "mean_difference": 0.123, "mean_absolute_difference_as_percent_of_the_mean_size": 2.5, "mean_absolute_difference_in_changes_between_members_as_percent_of_their_mean_size": 4.5}, "PBEsol against r²SCAN": {"on_each_member's_sign": {"agree": 4, "disagree": 0}, "on_each_pair's_order": {"agree": 6, "disagree": 0}, "mean_difference": 0.313, "mean_absolute_difference_as_percent_of_the_mean_size": 6.5, "mean_absolute_difference_in_changes_between_members_as_percent_of_their_mean_size": 11.3}, "RPBE against r²SCAN": {"on_each_member's_sign": {"agree": 4, "disagree": 0}, "on_each_pair's_order": {"agree": 6, "disagree": 0}, "mean_difference": -0.453, "mean_absolute_difference_as_percent_of_the_mean_size": 9.4, "mean_absolute_difference_in_changes_between_members_as_percent_of_their_mean_size": 6.0}}}]}